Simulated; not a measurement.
{"formula": "TaNb3In2C2", "space_group": "P3m1", "property": "electric field gradients and quadrupole couplings", "method": {"name": "r²SCAN", "program": "dft", "known_error": "In our tests on 74 crystals, 83 quadrupole couplings of various elements lay typically 10% from the measured ones, and within 25% four times in five, though small ones can be far off."}, "notes": ["The gradients are for atoms at rest. Vzz is the tensor's principal value of largest size. A coupling is the size of eQVzz/h, for the isotope's tabulated quadrupole moment Q (Stone, IAEA, INDC(NDS)-0833, 2021). A site's number counts its element's sites in the structure's order.", "Spin–orbit coupling is left out, which can move the gradients at and beside Ta and In. In our tests it moved some heavy elements' by next to nothing, and Bi's in Bi₂Se₃ by over half."], "values": {"sites": {"Ta": {"Vzz_1e21_V_per_m2": 10.4, "asymmetry": 0.0, "isotope": "181Ta", "quadrupole_coupling_size_MHz": 800, "highest_NQR_line_MHz": 171}, "Nb1": {"Vzz_1e21_V_per_m2": 4.09, "asymmetry": 0.0, "isotope": "93Nb", "quadrupole_coupling_size_MHz": 31.6, "highest_NQR_line_MHz": 5.27}, "Nb2": {"Vzz_1e21_V_per_m2": 4.08, "asymmetry": 0.0, "isotope": "93Nb", "quadrupole_coupling_size_MHz": 31.5, "highest_NQR_line_MHz": 5.26}, "Nb3": {"Vzz_1e21_V_per_m2": 3.82, "asymmetry": 0.0, "isotope": "93Nb", "quadrupole_coupling_size_MHz": 29.6, "highest_NQR_line_MHz": 4.93}, "In1": {"Vzz_1e21_V_per_m2": -21.1, "asymmetry": 0.0, "Vzz_axis": "along c", "isotope": "115In", "quadrupole_coupling_size_MHz": 394, "highest_NQR_line_MHz": 65.7}, "In2": {"Vzz_1e21_V_per_m2": -20.3, "asymmetry": 0.0, "Vzz_axis": "along c", "isotope": "115In", "quadrupole_coupling_size_MHz": 379, "highest_NQR_line_MHz": 63.2}, "C1": {"Vzz_1e21_V_per_m2": 0.11, "asymmetry": 0.0}, "C2": {"Vzz_1e21_V_per_m2": 0.12, "asymmetry": 0.0}}}, "structure": {"cell": {"a": 3.174, "c": 14.444}, "sites": [["Ta", "1a", 0, 0, 0], ["Nb", "1a", 0, 0, 0.334], ["Nb", "1b", "1/3", "2/3", 0.4995], ["Nb", "1b", "1/3", "2/3", 0.8349], ["In", "1a", 0, 0, 0.6673], ["In", "1b", "1/3", "2/3", 0.167], ["C", "1c", "2/3", "1/3", 0.4169], ["C", "1c", "2/3", "1/3", 0.9188]], "relaxed_in": "r²SCAN", "starting_structure": "a calculated one, made by putting other elements into a structure from the Materials Project or the Crystallography Open Database and relaxing it with the learned potential PET-OMat"}, "ground_state": {"method": "r²SCAN", "program": "dft", "energy_above_hull_meV_per_atom": 14, "magnetic_order": "none"}, "notes_on_the_results": {"notes": ["By Löwdin's projections, In1's p orbital along the axis of Vzz holds 0.98 electrons, and the two across it 0.64 each on average; In2's p orbital along the axis of Vzz holds 0.99 electrons, and the two across it 0.65 each on average. These counts move charge from anions to cations, so they compare only between sites with like neighbours, and to about 0.03 electron. In our tests such counts followed large changes of a gradient, but not always those of about 10%.", "At Ta, Nb1, Nb2, Nb3, C1 and C2, a coarser mesh of k-points may change the gradient by up to a quarter, or by 0.04 × 10²¹ V/m² where it is small."]}, "run_times": {"this_property": ["r²SCAN single point with electric field gradients, 2 runs (8 atoms): 15 s (1,800 k-points) and 26 s (3,528 k-points) on 16 vCPUs (AMD EPYC).", "r²SCAN single point (8 atoms, 882 k-points): 31 s on 4 vCPUs (AMD EPYC).", "Together these used 13 vCPU-minutes."]}}